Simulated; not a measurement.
{"formula": "SiPN3", "space_group": "P2_1", "property": "Pockels effect", "method": {"name": "r²SCAN perturbation theory for χ⁽²⁾, the Raman tensors, the Born charges and the vibrations at Γ, in a clamped cell at 0 K and at low optical frequency", "program": "The DFT code, with our own scripts for combining those by Veithen, Gonze and Ghosez's formula", "known_error": "In our tests on ten bulk crystals with gaps over 1.5 eV in r²SCAN, a main entry was typically 16% from the measured one and 0.6 to 1.3 times it, but three or four times off against films of AlN and GaN, and other entries were rougher."}, "notes": ["r is in Voigt's notation, with x along a, y along b and z normal to both. Symmetry gives the entries that aren't listed, and all change sign in the inverted crystal.", "Each largest value is over all polarisations of the light and directions of the field. The field's sense, which isn't given, is the one that makes r positive, and its parts' signs follow that.", "A field E changes the refractive index n by −n³rE/2.", "The electrons' and the ions' parts are given for the six largest entries only.", "The remaining notes are on the crystal's structure and ground state.", "The gap in r²SCAN is typically 20 to 30% too narrow, by our tests."], "structure": {"cell": {"a": 5.252, "b": 4.674, "c": 5.253, "beta": 119.66}, "sites": [["Si", "2a", 0.1746, 0, 0.1754], ["P", "2a", 0.4921, 0.4924, 0.1643], ["N", "2a", 0.1667, 0.3537, 0.0698], ["N", "2a", 0.273, 0.9318, 0.5176], ["N", "2a", 0.4145, 0.8385, 0.0685]], "relaxed_in": "r²SCAN", "starting_structure": "a calculated one from the Materials Project"}, "values": {"largest_r_pm_per_V": 1.0, "largest_n3r_pm_per_V": 7.66, "largest_n3r_over_the_permittivity_along_the_field_pm_per_V": 0.97, "of_the_largest_r": {"light_polarised": "along b", "field": "along b", "electrons_part_pm_per_V": 0.52, "ions_part_pm_per_V": 0.47, "clamped_permittivity_along_the_field": 7.93, "vibrations_that_give_most": [{"frequency_cm-1": 266, "part_pm_per_V": 0.59, "kinetic_energy": "81% on N and 14% on Si"}, {"frequency_cm-1": 806, "part_pm_per_V": -0.26, "kinetic_energy": "54% on N, 25% on Si and 21% on P"}, {"frequency_cm-1": 508, "part_pm_per_V": 0.23, "kinetic_energy": "62% on N, 20% on Si and 18% on P"}]}, "r_pm_per_V": {"r22": -1.0, "r43": 0.59, "r32": 0.58, "r12": 0.48, "r61": 0.35, "r41": -0.09, "r52": 0.08, "r63": -0.06}, "electrons_parts_pm_per_V": {"r22": -0.52, "r43": 0.54, "r32": 0.5, "r12": 0.37, "r61": 0.35, "r41": 0.0}, "ions_parts_pm_per_V": {"r22": -0.47, "r43": 0.05, "r32": 0.08, "r12": 0.11, "r61": 0.0, "r41": -0.09}, "refractive_indices_for_light_polarised": {"at θ = 89° from z and φ = 180° from x": 1.929, "along b": 1.973, "at θ = 1° from z and φ = 0° from x": 2.048}}, "ground_state": {"method": "r²SCAN", "program": "dft", "energy_above_hull_meV_per_atom": 10, "magnetic_order": "none"}, "notes_on_the_results": {"notes": ["The electrons' response keeps r²SCAN's own gap, which is about 4.9 eV on its k-mesh, though a mesh can miss the band edges. The cell is clamped, as above its acoustic resonances, so the part that a piezoelectric strain adds is left out.", "The product n³r is largest for about the same light and field as r.", "The ratio of n³r to the clamped permittivity along the field is largest for about the same light and field as r."]}, "run_times": {"this_property": ["r²SCAN DFPT Raman tensors and χ⁽²⁾ with their ground state (10 atoms, 36 k-points, 80-point k-mesh for the density and further k-points of its own for the field's response): 35 s on 16 vCPUs (AMD EPYC).", "r²SCAN DFPT Γ-point phonons, permittivity and Born charges with their ground state (10 atoms, 96 k-points, further k-points of its own for the field's response): 18 s on 16 vCPUs (Intel Xeon).", "Together these used 14 vCPU-minutes."]}}